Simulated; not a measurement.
{"formula": "Ca4BiI5", "space_group": "C2/m", "property": "Bader charges", "method": {"name": "r²SCAN+rVV10, with Bader's analysis of the density", "program": "our DFT code", "known_error": "In our tests on over 100 crystals, our DFT code's and VASP's mean charges of an element differed by 0.01 e in the median, and by about 0.3 e at most, in perchlorates, where our DFT code's match a calculation with all the electrons."}, "notes": ["A Bader charge is not an oxidation state: in a salt it's usually smaller, and in an alloy it also counts how the atoms share the space.", "Our own script averages the atoms' charges, and gives any maximum of the density on a bond between two like atoms of a non-metal or metalloid to those atoms.", "The values leave out spin–orbit coupling.", "The remaining notes are on the crystal's structure and ground state.", "Without spin–orbit coupling, the gap in r²SCAN+rVV10 of a compound of Pb, Bi or Po can be far wider than the real one, as it is in PbTe and Bi₂Te₃.", "With spin–orbit coupling a gap in r²SCAN+rVV10 is usually too narrow, so it needn't be nearer the real one than the gap without."], "values": {"mean_charges_e": {"Ca": 1.48, "Bi": -1.93, "I": -0.8}, "mean_basin_volumes_Å3": {"Ca": 15.1, "Bi": 53.1, "I": 53.2}}, "structure": {"cell": {"a": 19.594, "b": 4.524, "c": 8.924, "beta": 104.22}, "sites": [["Ca", "4i", 0.163, 0, 0.0968], ["Ca", "4i", 0.4958, 0, 0.7586], ["Bi", "2a", 0, 0, 0], ["I", "2c", 0, 0, 0.5], ["I", "4i", 0.331, 0, 0.158], ["I", "4i", 0.3293, 0, 0.6577]], "relaxed_in": "r²SCAN+rVV10", "starting_structure": "a calculated one from the Alexandria database"}, "ground_state": {"method": "r²SCAN+rVV10", "program": "our DFT code", "energy_above_hull_meV_per_atom": 6, "magnetic_order": "none"}, "run_times": {"this_property": ["Our DFT code, r²SCAN+rVV10 single point with Bader charges (10 atoms, 120 k-points): 12 s on 16 vCPUs (Intel Xeon)."]}}